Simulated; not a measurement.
{"material": "amorphous SiO₂/largely crystalline HfO₂ with an oxide layer of Sn", "family": "dipole layers between amorphous silica and largely crystalline hafnia", "design": {"dopant": "Sn", "codopant": null, "share": 50}, "added_cations_1e14_per_cm2": {"Sn": 7.26}, "method": "Learned potentials made this structure. NEP89 quenched the two films, and PET-MAD relaxed them, and then, with every mass set to 25 u, melted the middle of the stack at 5000 K, held it at 3200 K for 4.5 ps, cooled it to 1400 K in 9 ps and then to 100 K, and relaxed it. r²SCAN at 500 eV (PAW, Γ point, dipole correction) then relaxed it for up to 12 steps, towards 0.12 eV/Å. Atoms tagged 0 stayed where the potentials put them, and those tagged 2 moved as one body. The undoped stacks' and crystalline oxides' values were calculated beforehand in the DFT code, with the same PAW files. A threshold shift is the vacuum step of a blank, which is the same stack with a layer of HfO₂, less this stack's.", "check_against_measurements": "This method missed its check: for six elements, differences between mean shifts were 0.32 V off, where 0.25 was allowed and predicting no change gives 0.44. That supports a large change's direction, and not its size. The other quantities are unchecked. No measured shift was compared for Sn.", "limits": "There is no silicon channel, gate metal or fixed charge, and the layer was put at the interface by hand. The potentials have no explicit long-range electrostatics. PET-MAD's energies favour large dipoles more than r²SCAN's do, so it probably exaggerates differences between layers. The slab's free faces can set its gap. The melt's height is fixed by an assumed volume for each oxide, which the added thickness mostly repeats.", "note": "This is one small glass. Its step scatters from glass to glass by 0.6 to 1.2 V, depending on the layer, so only the mean of many is a prediction. A state's shares are as the DFT code divides it among the atoms, and another division would give other shares.", "zero_of_the_shifts": "The blank only adds HfO₂ to HfO₂, which should shift nothing, yet its vacuum step lies 0.26 ± 0.05 V from that of the stack with no layer, for an unknown cause. So the zero of these shifts is unsure by about that much, and those from the blank were mostly more negative than the measured ones. This layer's mean shift is negative from the blank and positive from the stack with no layer, so the calculation doesn't show which way it moves a threshold.", "threshold_shift_of_all_cells_V": {"mean": -0.005, "standard_error": 0.066, "cells": 121, "mean_from_the_stack_with_no_layer": 0.246}, "r2SCAN": {"vacuum_step_hafnia_less_silica_eV": -1.054, "slab_gap_eV": 2.826, "highest_filled_state_shares": {"O": 0.95, "Si": 0.0, "Hf": 0.05, "Sn": 0.0}, "lowest_empty_state_shares": {"O": 0.58, "Si": 0.05, "Hf": 0.03, "Sn": 0.34}, "threshold_shift_V": -0.311, "largest_force_left_eV_per_angstrom": 0.092, "dopants": {"Sn": {"effective_coordination_number": 4.88, "oxygen_bond_angstrom": 2.014, "share_of_its_oxygens_on_Si": 0.52, "share_of_its_oxygens_on_Hf": 0.45}}, "Si_O_Si_bridges": 38, "oxygens_on_one_Si": 20, "O_O_bonds": 0}, "structure_from_the_learned_potentials": {"cell_angstrom": [10.5, 10.5, 29.0], "elements": "O O O O O Si Si O Si Si Si Si O O O O O O Si O O O Si O Si Si O Si Si O O O O O O Si O O O O Si O O O O Si Si Si O O O Si Si Si O O O O O O O Si O O O Si O O Si Si O O Hf O O O Hf Hf O O O O Hf O O Hf O O Hf O Hf O O O Hf O O O O O Hf Hf O O O O O O O Hf O O O O O O O Hf Hf Hf Hf O O O O O Hf O O Hf Hf O O Hf Hf O O Hf Hf O Hf Hf O O O O Sn Sn Sn Sn Sn O O O O O O Sn O O O O O O O Sn Sn O", "tags": "000111011101001011000011101100111010001100010100101011000010011110001111122112112121112111222211122221122222211211121122211122222212112112111221111111111111111111111111", "positions_angstrom": [[0.65, 7.372, 8.487], [7.923, 1.244, 8.716], [8.606, 9.774, 5.703], [7.876, 10.1, 15.94], [3.134, 9.531, 9.922], [8.067, 6.485, 9.802], [7.054, 9.508, 6.146], [6.949, 6.495, 10.973], [8.33, 2.783, 9.098], [4.663, 9.182, 10.238], [3.577, 5.791, 7.078], [1.544, 7.995, 14.731], [9.646, 9.429, 8.01], [1.666, 3.479, 5.151], [8.949, 7.828, 9.998], [0.365, 2.667, 7.249], [9.978, 9.127, 17.239], [4.53, 7.528, 9.735], [6.63, 6.561, 6.881], [2.725, 1.775, 6.772], [2.504, 6.864, 6.479], [7.392, 6.573, 8.326], [7.131, 8.739, 15.318], [1.883, 0.744, 11.363], [3.081, 3.932, 11.434], [6.426, 0.661, 8.453], [5.498, 0.012, 9.656], [7.268, 2.847, 11.995], [10.016, 9.482, 6.442], [9.395, 3.806, 5.378], [9.78, 2.656, 9.819], [9.034, 5.204, 9.902], [9.995, 1.689, 15.356], [0.58, 0.2, 6.259], [5.705, 8.337, 15.934], [1.262, 1.297, 7.262], [8.175, 3.65, 7.691], [7.003, 2.709, 5.452], [7.294, 3.118, 10.376], [1.74, 3.784, 10.574], [0.353, 3.848, 6.102], [1.536, 0.612, 8.691], [5.041, 6.431, 7.17], [3.789, 2.525, 11.754], [3.737, 4.37, 6.332], [1.759, 6.11, 12.326], [5.783, 1.675, 5.761], [3.136, 2.977, 5.767], [6.869, 1.352, 12.426], [4.432, 2.27, 5.034], [5.119, 6.443, 13.826], [7.929, 3.869, 6.105], [3.451, 6.301, 9.841], [1.759, 10.326, 10.064], [6.676, 9.743, 7.718], [6.801, 7.912, 5.976], [5.627, 1.62, 7.396], [6.175, 0.134, 5.319], [2.778, 4.872, 12.721], [0.434, 5.36, 6.719], [0.163, 8.031, 6.026], [10.18, 8.478, 9.205], [0.528, 9.311, 10.285], [4.255, 5.029, 10.71], [2.02, 7.25, 13.386], [0.928, 6.899, 6.932], [2.892, 5.455, 8.509], [7.207, 5.324, 5.994], [2.841, 1.37, 12.49], [8.024, 6.134, 16.461], [2.251, 6.664, 10.854], [0.235, 5.582, 12.248], [10.359, 2.351, 18.626], [1.533, 0.143, 21.953], [10.277, 8.248, 23.963], [4.757, 6.714, 18.083], [6.826, 1.251, 16.756], [3.28, 1.56, 22.437], [0.748, 7.022, 15.756], [10.231, 1.229, 20.311], [6.782, 0.19, 23.908], [1.07, 5.934, 18.113], [10.278, 6.808, 22.44], [0.383, 9.031, 14.268], [1.678, 8.489, 18.673], [8.3, 5.379, 19.812], [5.029, 7.923, 22.15], [3.345, 1.925, 16.369], [1.417, 10.178, 19.905], [6.735, 6.672, 20.364], [5.03, 9.396, 23.538], [8.54, 5.394, 21.954], [3.279, 0.19, 23.909], [8.526, 7.92, 22.152], [3.103, 2.438, 18.447], [3.466, 9.441, 20.261], [6.748, 9.599, 19.147], [6.776, 8.249, 23.966], [5.029, 2.674, 22.146], [6.781, 5.439, 23.909], [5.03, 4.146, 23.537], [1.67, 5.163, 19.854], [0.602, 3.999, 14.729], [10.282, 5.439, 23.913], [3.28, 5.441, 23.911], [3.28, 8.25, 23.964], [8.541, 0.143, 21.954], [1.532, 5.393, 21.954], [10.282, 0.188, 23.911], [10.35, 7.665, 18.476], [9.474, 3.959, 19.162], [8.53, 2.671, 22.151], [4.132, 9.798, 17.833], [10.039, 9.2, 19.859], [6.512, 5.6, 16.342], [1.529, 7.921, 22.153], [2.987, 8.466, 15.426], [10.048, 10.127, 15.637], [3.278, 6.81, 22.438], [6.777, 6.81, 22.44], [1.53, 9.396, 23.539], [6.687, 4.306, 19.352], [3.232, 6.561, 20.287], [1.453, 3.252, 19.627], [5.034, 0.147, 21.953], [10.282, 2.999, 23.961], [8.53, 9.394, 23.539], [6.778, 3.0, 23.962], [1.532, 2.671, 22.149], [1.532, 4.145, 23.538], [8.344, 0.042, 19.798], [3.282, 2.999, 23.963], [1.221, 3.266, 17.138], [5.173, 5.445, 19.727], [6.779, 1.561, 22.438], [10.295, 6.436, 20.267], [3.466, 1.493, 20.202], [8.533, 4.145, 23.538], [5.151, 0.256, 19.706], [6.82, 1.291, 20.412], [4.817, 6.51, 15.813], [10.281, 1.558, 22.437], [5.031, 5.396, 21.952], [3.589, 4.304, 19.053], [8.815, 3.286, 12.636], [1.563, 0.222, 15.799], [3.614, 10.358, 15.975], [1.256, 5.192, 16.244], [1.549, 2.211, 15.389], [10.283, 4.127, 11.003], [5.738, 10.4, 13.174], [5.298, 1.622, 18.113], [7.061, 9.061, 13.732], [1.517, 0.968, 18.419], [8.175, 7.504, 15.576], [5.471, 0.433, 15.293], [3.775, 0.354, 13.332], [3.592, 8.094, 18.823], [1.839, 2.12, 13.462], [6.267, 3.912, 12.682], [8.572, 6.498, 18.006], [8.579, 1.241, 18.104], [5.166, 9.085, 11.749], [9.087, 5.012, 15.941], [7.435, 2.643, 15.587], [5.711, 5.704, 12.192], [9.087, 3.398, 14.74], [3.196, 5.374, 15.968]]}, "structure_after_r2SCAN": {"cell_angstrom": [10.5, 10.5, 29.0], "elements": "O O O O O Si Si O Si Si Si Si O O O O O O Si O O O Si O Si Si O Si Si O O O O O O Si O O O O Si O O O O Si Si Si O O O Si Si Si O O O O O O O Si O O O Si O O Si Si O O Hf O O O Hf Hf O O O O Hf O O Hf O O Hf O Hf O O O Hf O O O O O Hf Hf O O O O O O O Hf O O O O O O O Hf Hf Hf Hf O O O O O Hf O O Hf Hf O O Hf Hf O O Hf Hf O Hf Hf O O O O Sn Sn Sn Sn Sn O O O O O O Sn O O O O O O O Sn Sn O", "tags": "000111011101001011000011101100111010001100010100101011000010011110001111122112112121112111222211122221122222211211121122211122222212112112111221111111111111111111111111", "positions_angstrom": [[0.65, 7.372, 8.487], [7.923, 1.244, 8.716], [8.606, 9.774, 5.703], [7.859, 10.458, 15.704], [3.127, 9.465, 9.718], [8.093, 6.516, 9.782], [7.054, 9.508, 6.146], [7.022, 6.533, 10.986], [8.32, 2.794, 9.09], [4.626, 9.226, 10.226], [3.577, 5.791, 7.078], [1.514, 8.314, 14.542], [9.646, 9.429, 8.01], [1.666, 3.479, 5.151], [8.947, 7.867, 9.987], [0.365, 2.667, 7.249], [9.953, 9.535, 16.998], [4.597, 7.532, 9.815], [6.63, 6.561, 6.881], [2.725, 1.775, 6.772], [2.504, 6.864, 6.479], [7.392, 6.573, 8.326], [7.131, 9.082, 15.108], [1.995, 0.683, 11.306], [3.032, 4.026, 11.428], [6.426, 0.661, 8.453], [5.502, 0.028, 9.656], [7.22, 3.03, 11.92], [10.016, 9.482, 6.442], [9.395, 3.806, 5.378], [9.749, 2.676, 9.845], [9.077, 5.254, 9.818], [9.95, 2.066, 15.291], [0.58, 0.2, 6.259], [5.689, 8.699, 15.696], [1.262, 1.297, 7.262], [8.175, 3.65, 7.691], [7.003, 2.709, 5.452], [7.251, 3.23, 10.296], [1.713, 3.851, 10.544], [0.353, 3.848, 6.102], [1.536, 0.612, 8.691], [5.041, 6.431, 7.17], [3.741, 2.624, 11.765], [3.737, 4.37, 6.332], [1.712, 6.254, 12.254], [5.783, 1.675, 5.761], [3.136, 2.977, 5.767], [6.808, 1.541, 12.329], [4.432, 2.27, 5.034], [5.049, 6.741, 13.653], [7.929, 3.869, 6.105], [3.456, 6.34, 9.817], [1.787, 10.281, 10.016], [6.676, 9.743, 7.718], [6.801, 7.912, 5.976], [5.627, 1.62, 7.396], [6.175, 0.134, 5.319], [2.722, 5.01, 12.681], [0.434, 5.36, 6.719], [0.163, 8.031, 6.026], [10.188, 8.484, 9.203], [0.547, 9.301, 10.285], [4.225, 5.069, 10.685], [1.957, 7.441, 13.261], [0.928, 6.899, 6.932], [2.892, 5.455, 8.509], [7.207, 5.324, 5.994], [2.733, 1.496, 12.448], [7.979, 6.507, 16.263], [2.249, 6.755, 10.784], [0.196, 5.729, 12.131], [10.316, 2.773, 18.371], [1.485, 0.584, 21.707], [10.229, 8.689, 23.717], [4.687, 7.131, 17.841], [6.781, 1.574, 16.602], [3.232, 2.001, 22.191], [0.672, 7.392, 15.582], [10.179, 1.658, 20.055], [6.733, 0.631, 23.662], [1.028, 6.332, 17.894], [10.23, 7.249, 22.194], [0.41, 9.381, 14.035], [1.624, 8.908, 18.446], [8.253, 5.784, 19.586], [4.98, 8.364, 21.904], [3.297, 2.317, 16.09], [1.36, 10.608, 19.667], [6.689, 7.116, 20.103], [4.981, 9.837, 23.292], [8.492, 5.835, 21.708], [3.231, 0.631, 23.664], [8.478, 8.361, 21.906], [3.073, 2.865, 18.199], [3.425, 9.876, 20.019], [6.702, 10.132, 18.735], [6.727, 8.69, 23.72], [4.981, 3.115, 21.9], [6.733, 5.88, 23.663], [4.982, 4.586, 23.291], [1.639, 5.577, 19.628], [0.539, 4.342, 14.537], [10.234, 5.88, 23.667], [3.232, 5.882, 23.665], [3.232, 8.691, 23.718], [8.492, 0.584, 21.708], [1.484, 5.834, 21.708], [10.234, 0.629, 23.665], [10.311, 8.067, 18.24], [9.396, 4.378, 18.856], [8.482, 3.112, 21.905], [4.061, 10.206, 17.575], [9.978, 9.62, 19.608], [6.464, 5.986, 16.156], [1.481, 8.362, 21.907], [2.954, 8.78, 15.239], [10.014, 10.478, 15.384], [3.23, 7.251, 22.193], [6.729, 7.251, 22.194], [1.482, 9.836, 23.293], [6.629, 4.721, 19.162], [3.194, 7.008, 20.046], [1.389, 3.68, 19.395], [4.986, 0.588, 21.707], [10.233, 3.44, 23.715], [8.482, 9.835, 23.293], [6.73, 3.441, 23.716], [1.484, 3.112, 21.904], [1.484, 4.586, 23.292], [8.303, 0.476, 19.55], [3.234, 3.44, 23.717], [1.218, 3.667, 16.927], [5.129, 5.878, 19.507], [6.731, 2.002, 22.192], [10.245, 6.861, 20.03], [3.417, 1.936, 19.961], [8.485, 4.586, 23.292], [5.093, 0.702, 19.466], [6.767, 1.706, 20.169], [4.755, 6.895, 15.638], [10.233, 1.999, 22.191], [4.983, 5.836, 21.706], [3.542, 4.726, 18.844], [8.765, 3.478, 12.546], [1.509, 0.582, 15.6], [3.544, 10.736, 15.716], [1.21, 5.563, 16.04], [1.489, 2.573, 15.19], [10.269, 4.196, 10.967], [5.65, 10.652, 13.104], [5.202, 2.057, 17.885], [7.065, 9.368, 13.519], [1.485, 1.386, 18.184], [8.173, 7.856, 15.367], [5.454, 0.776, 15.136], [3.644, 0.575, 13.427], [3.54, 8.527, 18.583], [1.612, 2.299, 13.24], [6.229, 4.093, 12.624], [8.527, 6.903, 17.788], [8.54, 1.655, 17.878], [4.924, 9.3, 11.789], [9.034, 5.373, 15.753], [7.365, 2.985, 15.43], [5.649, 5.862, 12.108], [9.018, 3.729, 14.629], [3.14, 5.74, 15.767]]}, "run_times": ["melt and quench of 2 cells with the learned potential PET-MAD, 64 runs (168 atoms): 2,210 to 6,397 s each on 4 vCPUs (AMD EPYC, Intel Xeon).", "r²SCAN relaxation, 126 runs (168 atoms): 108 to 1,826 s each on 16 vCPUs (AMD EPYC, Intel Xeon).", "HSE06 single point, 4 runs (168 atoms): 455 to 894 s each on 16 vCPUs (AMD EPYC, Intel Xeon)."]}